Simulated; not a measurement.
{"formula": "FeTiRuO6", "space_group": "P-31c", "property": "magnetic ordering temperature, exchange couplings and magnons", "method": {"name": "r²SCAN linear response, with a classical Monte Carlo", "program": "The DFT code and UppASD 6.0.2"}, "notes": ["The spins are turned slightly, with all the electrons free to relax, and the energy is mapped on E = −Σ J e·e over pairs of unit vectors, so a positive J favours parallel spins.", "In a ferrimagnet the Curie–Weiss temperature describes only the susceptibility far above the transition, and says little about the transition itself.", "The response leaves out the U with which the crystal was relaxed.", "The Curie–Weiss temperature is much rougher than an ordering temperature, and can have the wrong sign where couplings compete.", "A coupling's neighbours are the number of such pairs that an atom of its first site has, on average.", "The remaining notes are on the crystal's structure and ground state.", "r²SCAN+U can choose the wrong magnetic order, or give one to a crystal that really has none."], "caution": "The crystal's structure or ground state is in some doubt; see the notes after the results.", "structure": {"cell": {"a": 4.961, "c": 8.775}, "sites": [["Fe", "2b", 0, 0, 0], ["Ti", "2c", "1/3", "2/3", 0.25], ["Ru", "2d", "2/3", "1/3", 0.25], ["O", "12i", -0.0012, 0.3397, 0.1294]], "relaxed_in": "r²SCAN+U (U = 2.5 eV on Fe and 1.4 eV on Ti)", "starting_structure": "a calculated one from the Alexandria database"}, "values": {"curie_temperature_K": 503, "mean_field_temperature_K": 695, "curie_weiss_temperature_K": -612, "model_keeps_the_order": true, "magnon_bandwidth_meV": 147, "spin_wave_stiffness_meV_Å2": 806, "exchange_stiffness_pJ_per_m": 6.9, "mean_spins_with_what_they_induce_μB": {"Fe": 4.62, "Ru": 2.62}, "chief_couplings": [{"pair": "Fe–Ru", "distance_Å": 3.61, "neighbours": 6, "spins": "opposed", "J_meV": -30.5}, {"pair": "Ru–Ru", "distance_Å": 4.96, "neighbours": 6, "spins": "parallel", "J_meV": -2.8}, {"pair": "Fe–Fe", "distance_Å": 4.39, "neighbours": 2, "spins": "parallel", "J_meV": -2.0}, {"pair": "Fe–Fe", "distance_Å": 6.62, "neighbours": 6, "spins": "parallel", "J_meV": 1.6}, {"pair": "Fe–Fe", "distance_Å": 6.62, "neighbours": 6, "spins": "parallel", "J_meV": 0.0}]}, "ground_state": {"method": "r²SCAN+U", "program": "dft", "energy_above_hull_meV_per_atom": 46, "magnetic_order": "ferrimagnetic"}, "notes_on_the_results": {"notes": ["In this calculation it is an insulator.", "All of one atom's couplings add up to: Fe +188, Ru +171 meV. In such a sum each counts as positive where it favours this order. The model fades them out between 7 and 14 Å, and each sum is of the faded ones, though the chief couplings are given whole. In the model, parallel spins lie 184 meV per spin above this order, with the structure held.", "In the model this order is stable against every small turn, so no spiral, canting or other order lies lower.", "The magnons are from linear spin-wave theory without anisotropy. Their stiffness is the geometric mean of three principal values that run from 730 to 980 meV Å².", "The response is on a k-mesh of 196 points, with a smearing of 0.05 eV.", "Moments on 4d and 5d elements, here Ru, often shrink when they're turned far, which this model leaves out.", "With the same couplings, quantum spins that all had one S would have mean-field and Curie–Weiss temperatures (S + 1)/S times as large as these classical ones. But the model's moments differ in size, and if the real spins do too, no such factor holds.", "For Cr, Mn, Fe and Ni, r²SCAN's couplings are usually too strong (judging by Alaei et al., arXiv:2504.15764). Classical spins order too low, which partly hides that in the temperature.", "The remaining notes are on the crystal's structure and ground state.", "The crystal has moments on Ru, which has no U, and in our tests on such compounds the gap in r²SCAN+U was typically a third of HSE06's.", "The ground state leaves out spin–orbit coupling, which is strong on Ru, and can change or remove the moments, and with them the order and any gap."]}, "run_times": {"this_property": ["r²SCAN single point (18 atoms, 75 k-points, spin-polarised, light settings): 13 s on 4 vCPUs (AMD EPYC).", "r²SCAN single point with exchange couplings (18 atoms, 196 k-points, spin-polarised): 79 s on 16 vCPUs (Intel Xeon).", "UppASD, classical Heisenberg Monte Carlo temperature scan with the model's ground state and spin waves (4 spins and 500 couplings per cell, supercells of some thousands of spins): 2.3 min on 2 vCPUs (AMD EPYC).", "Together these used 27 vCPU-minutes."]}}